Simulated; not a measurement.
{"material": "Ni₅Ga₃ on ZnSe(110)", "family": "metallic compounds on III–V and II–VI semiconductors", "design": {"semiconductor": "ZnSe", "face": "(110)", "contact": "Ni5Ga3"}, "name": "Ni₅Ga₃ on ZnSe(110)", "semiconductor": "ZnSe", "semiconductor_face": "(110)", "contact": "Ni5Ga3", "contact_structure": "relaxed from COD 1523251", "contact_space_group": "Cmmm", "spin": "none, so any magnetic order is left out", "terminating_element": null, "segregated_element": null, "method": "Periodic cells of alternating semiconductor and contact, each with two interfaces and its own orientation of the contact, which takes the strain. The learned potential PET-MAD chose each cell's endings and arrangement. Our DFT code then relaxed all but the semiconductor's middle in r²SCAN (PAW, 480 eV). A barrier joins r²SCAN's Fermi level to the bulk's HSE06 band edges through the electrostatic potential in that middle, with spin–orbit coupling in the valence edge. It and the interface energy are means of the cell's two interfaces. The interface energy is against the bulk semiconductor and the strained contact, whose strain energy is the learned potential's, at the chemical potentials given, which are in the middle of any range that is left free, and against the pure element for any added atoms. That with no reservoir has each cell at the potentials that favour it least, of those that the two crystals allow. A relaxation has settled once its forces are under 0.12 eV/Å and the next step promises under 0.03 eV, or once they are under 0.35 eV/Å and two steps have gained under 0.03 eV.", "check_against_measurements": {"summary": "This method failed its comparison with measurements on such contacts. Against 47 published barriers of cleanly laid contacts on III–V crystals, nearly all pure metals and two on an antimony-covered face, it was 0.30 eV off (root mean square), and 0.19 eV too low on average. The difference between two contacts on one crystal was 0.22 eV off, which is worse than the 0.17 eV of predicting none, though the difference between two semiconductors under one metal did beat that. These compounds, the ordered alloys and interface energies are unchecked. So these values are this method's, and aren't known to be a real contact's.", "properties": {}}, "notes": ["every interface is clean and at 0 K; the search lets the outer 3 to 4 Å of each crystal mix, which for a reactive metal can take up most or all of the contact, as that may be only 11 Å thick", "the search is short and can miss the lowest arrangement, and the barriers have no image lowering or band bending", "the k-mesh is shifted to leave out the zone's centre, so states at a band's very edge aren't sampled; a negative barrier means that the Fermi level lies in the band, and its size is rough", "VASP supplied the band edges' small steps from the k-mesh to the true extrema, and the spin–orbit shift", "the comparison with measurements above has no II–VI crystal; in a separate one, electron barriers on ZnS, ZnTe and CdTe were nearly 0.4 eV too low"], "caution": "Some of these results are doubtful; see the notes after them.", "electron_barrier_eV": 0.94, "hole_barrier_eV": 1.35, "hse06_band_gap_eV": 2.29, "interface_energy_J_per_m2": 1.28, "interface_energy_with_no_reservoir_J_per_m2": 1.73, "values_are": "means over the cells", "cells_without_a_result": 0, "barrier_standard_error_eV": 0.13, "barrier_standard_error_is": "from these cells' scatter", "chemical_potentials_against_the_elements_eV": {"Zn": -0.85, "Se": -0.85, "Ni": -0.29, "Ga": -0.48}, "cells": [{"contact_face": "(021)", "contact_strains_percent": [3.8, -6.4], "area_angstrom2": 68.1, "formula": "Ga37Ni52Se44Zn40", "electron_barrier_eV": 1.18, "hole_barrier_eV": 1.11, "interface_energy_J_per_m2": 1.24, "rough_electron_barriers_at_the_semiconductors_upper_and_lower_faces_from_the_field_in_its_middle_eV": [1.09, 1.26], "k_mesh": [4, 4, 1], "largest_force_eV_per_angstrom": 0.054, "relaxation_settled": true, "thickest_mixed_layer_angstrom": 0.0, "contact_atoms": 89, "contact_atoms_over_3.6_angstrom_from_the_semiconductors": 68, "structure_from_the_learned_potential": {"lattice_angstrom": [[4.007, 5.667, 0.0], [-8.015, 5.667, 0.0], [1.587, -4.148, 43.987]], "species": ["Ga", "Ga", "Ga", "Ni", "Ni", "Ga", "Ga", "Ga", "Ni", "Ni", "Ni", "Ni", "Ni", "Ni", "Ni", "Ni", "Ga", "Ga", "Ni", "Ni", "Ga", "Ga", "Ga", "Ga", "Se", "Se", "Se", "Zn", "Zn", "Se", "Se", "Se", "Zn", "Zn", "Zn", "Se", "Se", "Se", "Se", "Zn", "Zn", "Zn", "Zn", "Zn", "Zn", "Se", "Se", "Se", "Se", "Se", "Se", "Zn", "Zn", "Zn", "Se", "Se", "Se", "Zn", "Zn", "Zn", "Se", "Se", "Se", "Zn", "Zn", "Zn", "Se", "Se", "Se", "Zn", "Zn", "Zn", "Se", "Se", "Se", "Zn", "Zn", "Zn", "Se", "Se", "Se", "Zn", "Zn", "Zn", "Se", "Se", "Se", "Zn", "Zn", "Zn", "Se", "Se", "Se", "Zn", "Zn", "Zn", "Zn", "Zn", "Zn", "Se", "Se", "Se", "Se", "Zn", "Se", "Se", "Zn", "Ga", "Se", "Ga", "Ga", "Ni", "Ga", "Ga", "Ni", "Ga", "Ga", "Ni", "Ni", "Ni", "Ni", "Ni", "Ni", "Ni", "Ni", "Ga", "Ga", "Ni", "Ga", "Ni", "Ga", "Ga", "Ga", "Ni", "Ni", "Ni", "Ni", "Ni", "Ni", "Ni", "Ni", "Ga", "Ga", "Ni", "Ni", "Ga", "Ga", "Ga", "Ga", "Ni", "Ni", "Ni", "Ni", "Ni", "Ni", "Ni", "Ni", "Ga", "Ga", "Ni", "Ni", "Ga", "Ga", "Ga", "Ga", "Ni", "Ni", "Ni", "Ni", "Ni", "Ni", "Ni", "Ni"], "cartesian_positions_angstrom": [[1.045, 3.07, -19.12], [-0.948, 8.736, -19.07], [-3.046, 10.236, -18.965], [-5.076, 7.371, -18.981], [0.976, 7.408, -18.979], [-1.053, 4.552, -18.956], [-3.148, 6.049, -18.821], [2.869, 6.044, -18.756], [-1.002, 6.686, -17.69], [-3.009, 8.228, -17.678], [-7.051, 6.708, -17.671], [0.895, 5.131, -17.663], [-5.126, 9.467, -17.641], [-0.923, 2.563, -17.636], [-3.028, 3.858, -17.616], [-5.145, 5.122, -17.604], [1.028, 7.378, -16.558], [-4.954, 7.31, -16.509], [-2.986, 6.037, -16.366], [2.92, 5.975, -16.263], [-3.212, 10.244, -16.274], [-1.061, 4.631, -16.183], [0.952, 3.119, -16.168], [-1.658, 7.975, -15.8], [-4.22, 4.318, -15.562], [-6.175, 7.53, -14.181], [1.814, 6.898, -14.158], [-3.906, 11.412, -14.085], [-0.233, 5.495, -13.887], [-2.205, 6.973, -13.736], [-4.013, 4.341, -12.136], [-3.936, 10.035, -12.069], [-5.929, 8.628, -11.992], [-2.158, 2.851, -11.978], [-1.908, 8.596, -11.898], [-0.059, 4.141, -11.919], [-5.956, 7.113, -10.06], [1.967, 7.044, -10.036], [-2.029, 7.089, -9.974], [-3.991, 5.592, -10.07], [-3.977, 11.401, -10.028], [-0.054, 5.655, -9.972], [-2.023, 2.821, -8.028], [-5.99, 8.503, -8.027], [-2.002, 8.517, -7.996], [-4.0, 9.948, -8.035], [-4.007, 4.253, -8.007], [-0.006, 4.221, -7.992], [-2.004, 7.084, -6.011], [-6.011, 7.084, -6.011], [-2.004, 1.417, -6.011], [-4.007, 5.667, -6.011], [-8.014, 5.667, -6.011], [0.0, 5.667, -6.011], [-4.007, 4.25, -4.007], [-4.007, 9.918, -4.007], [0.0, 4.25, -4.007], [-2.004, 8.501, -4.007], [-6.011, 8.501, -4.007], [-2.004, 2.834, -4.007], [-2.004, 7.084, -2.004], [-6.011, 7.084, -2.004], [-2.004, 1.417, -2.004], [-4.007, 5.667, -2.004], [-8.014, 5.667, -2.004], [0.0, 5.667, -2.004], [-4.007, 4.25, 0.0], [-4.007, 9.918, 0.0], [0.0, 4.25, 0.0], [-2.004, 8.501, 0.0], [-6.011, 8.501, 0.0], [-2.004, 2.834, 0.0], [-2.004, 7.084, 2.004], [-6.011, 7.084, 2.004], [-2.004, 1.417, 2.004], [-4.007, 5.667, 2.004], [-8.014, 5.667, 2.004], [0.0, 5.667, 2.004], [-4.007, 4.25, 4.007], [-4.007, 9.918, 4.007], [0.0, 4.25, 4.007], [-2.004, 8.501, 4.007], [-6.011, 8.501, 4.007], [-2.004, 2.834, 4.007], [-2.004, 7.084, 6.011], [-6.011, 7.084, 6.011], [-2.004, 1.417, 6.011], [-4.007, 5.667, 6.011], [-8.014, 5.667, 6.011], [0.0, 5.667, 6.011], [-4.003, 9.902, 7.985], [-4.012, 4.227, 8.015], [0.0, 4.258, 8.029], [-6.011, 8.519, 7.979], [-2.001, 2.841, 8.03], [-2.005, 8.429, 8.084], [-3.863, 5.779, 9.879], [-4.066, 11.353, 9.94], [-0.079, 5.763, 9.966], [-6.004, 7.007, 9.915], [1.977, 7.123, 10.102], [-1.978, 7.202, 10.174], [-3.897, 9.775, 11.79], [-5.989, 8.576, 11.723], [-0.007, 4.212, 11.937], [-4.052, 4.378, 12.113], [-2.059, 2.695, 12.225], [-2.482, 5.305, 13.774], [-6.558, 7.117, 13.778], [-4.255, 10.842, 13.872], [-0.891, 7.1, 13.89], [-3.438, 3.18, 14.323], [0.562, 4.64, 14.393], [-5.406, 4.597, 14.515], [-5.393, 8.886, 14.631], [-1.542, 1.853, 14.686], [-3.45, 7.54, 14.845], [-1.402, 4.122, 15.754], [0.526, 2.545, 15.788], [2.499, 5.377, 15.82], [-3.374, 9.757, 15.857], [0.43, 6.656, 15.858], [-5.567, 6.662, 15.895], [-3.53, 5.327, 15.933], [-1.427, 8.285, 15.94], [-3.338, 3.172, 16.979], [-5.364, 8.851, 17.049], [-1.448, 1.836, 17.13], [0.503, 4.636, 17.145], [-3.462, 7.485, 17.223], [-5.487, 4.679, 17.256], [-1.564, 6.147, 17.24], [-7.594, 6.144, 17.25], [-3.474, 9.621, 18.493], [-1.474, 3.956, 18.459], [0.54, 6.79, 18.456], [-5.474, 6.792, 18.482], [-3.533, 5.266, 18.515], [2.45, 5.257, 18.448], [-1.393, 8.301, 18.503], [0.615, 2.638, 18.451], [-1.368, 1.758, 19.616], [-3.371, 7.426, 19.67], [-1.462, 6.08, 19.763], [-7.485, 6.076, 19.762], [-3.472, 3.238, 19.783], [-5.481, 8.921, 19.786], [-5.575, 4.735, 19.96], [0.43, 4.733, 19.929], [-1.465, 8.2, 21.098], [0.535, 2.534, 21.08], [2.54, 5.371, 21.088], [-3.464, 5.367, 21.103], [-1.547, 3.835, 21.088], [-3.552, 9.504, 21.099], [0.618, 6.896, 21.093], [-5.397, 6.902, 21.092], [-7.375, 6.006, 22.248], [-1.362, 6.002, 22.245], [0.535, 4.656, 22.408], [-5.469, 4.665, 22.408], [-1.464, 1.822, 22.398], [-3.477, 7.485, 22.416], [-3.569, 3.312, 22.555], [-5.573, 8.987, 22.55], [0.54, 6.773, 23.723], [-5.468, 6.794, 23.712], [-3.464, 9.612, 23.698], [-1.466, 3.947, 23.707], [0.465, 2.423, 23.698], [-1.552, 8.082, 23.689], [2.619, 5.479, 23.726], [-3.386, 5.481, 23.723]]}, "structure_relaxed_in_r2scan": {"lattice_angstrom": [[4.007, 5.667, 0.0], [-8.015, 5.667, 0.0], [1.574, -4.147, 44.02]], "species": ["Ga", "Ga", "Ga", "Ni", "Ni", "Ga", "Ga", "Ga", "Ni", "Ni", "Ni", "Ni", "Ni", "Ni", "Ni", "Ni", "Ga", "Ga", "Ni", "Ni", "Ga", "Ga", "Ga", "Ga", "Se", "Se", "Se", "Zn", "Zn", "Se", "Se", "Se", "Zn", "Zn", "Zn", "Se", "Se", "Se", "Se", "Zn", "Zn", "Zn", "Zn", "Zn", "Zn", "Se", "Se", "Se", "Se", "Se", "Se", "Zn", "Zn", "Zn", "Se", "Se", "Se", "Zn", "Zn", "Zn", "Se", "Se", "Se", "Zn", "Zn", "Zn", "Se", "Se", "Se", "Zn", "Zn", "Zn", "Se", "Se", "Se", "Zn", "Zn", "Zn", "Se", "Se", "Se", "Zn", "Zn", "Zn", "Se", "Se", "Se", "Zn", "Zn", "Zn", "Se", "Se", "Se", "Zn", "Zn", "Zn", "Zn", "Zn", "Zn", "Se", "Se", "Se", "Se", "Zn", "Se", "Se", "Zn", "Ga", "Se", "Ga", "Ga", "Ni", "Ga", "Ga", "Ni", "Ga", "Ga", "Ni", "Ni", "Ni", "Ni", "Ni", "Ni", "Ni", "Ni", "Ga", "Ga", "Ni", "Ga", "Ni", "Ga", "Ga", "Ga", "Ni", "Ni", "Ni", "Ni", "Ni", "Ni", "Ni", "Ni", "Ga", "Ga", "Ni", "Ni", "Ga", "Ga", "Ga", "Ga", "Ni", "Ni", "Ni", "Ni", "Ni", "Ni", "Ni", "Ni", "Ga", "Ga", "Ni", "Ni", "Ga", "Ga", "Ga", "Ga", "Ni", "Ni", "Ni", "Ni", "Ni", "Ni", "Ni", "Ni"], "cartesian_positions_angstrom": [[1.046, 3.077, -19.144], [-0.946, 8.744, -19.073], [-3.042, 10.242, -19.001], [-5.079, 7.369, -18.997], [0.963, 7.402, -19.012], [-1.052, 4.561, -18.991], [-3.154, 6.054, -18.867], [2.866, 6.052, -18.75], [-1.008, 6.687, -17.725], [-3.032, 8.234, -17.694], [-7.05, 6.73, -17.682], [0.892, 5.136, -17.689], [-5.14, 9.47, -17.644], [-0.922, 2.575, -17.666], [-3.019, 3.872, -17.646], [-5.146, 5.143, -17.621], [1.044, 7.374, -16.577], [-4.959, 7.321, -16.493], [-2.999, 6.027, -16.444], [2.921, 5.965, -16.238], [-3.214, 10.266, -16.312], [-1.062, 4.661, -16.183], [0.933, 3.144, -16.172], [-1.669, 7.944, -15.806], [-4.222, 4.282, -15.576], [-6.183, 7.547, -14.174], [1.809, 6.873, -14.153], [-3.91, 11.425, -14.072], [-0.239, 5.473, -13.872], [-2.196, 6.966, -13.72], [-4.005, 4.336, -12.123], [-3.928, 10.036, -12.063], [-5.927, 8.641, -11.973], [-2.152, 2.851, -11.956], [-1.9, 8.586, -11.897], [-0.061, 4.142, -11.887], [-5.947, 7.112, -10.052], [1.971, 7.038, -10.023], [-2.029, 7.089, -9.96], [-3.984, 5.589, -10.067], [-3.969, 11.405, -10.026], [-0.057, 5.661, -9.954], [-2.022, 2.82, -8.023], [-5.986, 8.501, -8.024], [-2.004, 8.517, -7.99], [-3.998, 9.949, -8.035], [-4.007, 4.252, -8.005], [-0.003, 4.218, -7.986], [-2.004, 7.084, -6.011], [-6.011, 7.084, -6.011], [-2.004, 1.417, -6.011], [-4.007, 5.667, -6.011], [-8.014, 5.667, -6.011], [0.0, 5.667, -6.011], [-4.007, 4.25, -4.007], [-4.007, 9.918, -4.007], [0.0, 4.25, -4.007], [-2.004, 8.501, -4.007], [-6.011, 8.501, -4.007], [-2.004, 2.834, -4.007], [-2.004, 7.084, -2.004], [-6.011, 7.084, -2.004], [-2.004, 1.417, -2.004], [-4.007, 5.667, -2.004], [-8.014, 5.667, -2.004], [0.0, 5.667, -2.004], [-4.007, 4.25, 0.0], [-4.007, 9.918, 0.0], [0.0, 4.25, 0.0], [-2.004, 8.501, 0.0], [-6.011, 8.501, 0.0], [-2.004, 2.834, 0.0], [-2.004, 7.084, 2.004], [-6.011, 7.084, 2.004], [-2.004, 1.417, 2.004], [-4.007, 5.667, 2.004], [-8.014, 5.667, 2.004], [0.0, 5.667, 2.004], [-4.007, 4.25, 4.007], [-4.007, 9.918, 4.007], [0.0, 4.25, 4.007], [-2.004, 8.501, 4.007], [-6.011, 8.501, 4.007], [-2.004, 2.834, 4.007], [-2.004, 7.084, 6.011], [-6.011, 7.084, 6.011], [-2.004, 1.417, 6.011], [-4.007, 5.667, 6.011], [-8.014, 5.667, 6.011], [0.0, 5.667, 6.011], [-3.996, 9.904, 7.973], [-4.009, 4.226, 8.01], [0.01, 4.259, 8.024], [-6.002, 8.52, 7.977], [-1.995, 2.845, 8.023], [-2.002, 8.427, 8.083], [-3.854, 5.794, 9.856], [-4.057, 11.368, 9.926], [-0.07, 5.766, 9.957], [-5.987, 7.016, 9.909], [1.985, 7.129, 10.088], [-1.968, 7.202, 10.17], [-3.864, 9.787, 11.745], [-5.946, 8.577, 11.735], [0.024, 4.217, 11.935], [-4.069, 4.379, 12.104], [-2.059, 2.723, 12.202], [-2.487, 5.308, 13.775], [-6.531, 7.071, 13.755], [-4.254, 10.772, 13.862], [-0.879, 7.079, 13.869], [-3.431, 3.161, 14.274], [0.575, 4.613, 14.395], [-5.404, 4.597, 14.511], [-5.422, 8.859, 14.66], [-1.528, 1.848, 14.683], [-3.454, 7.526, 14.864], [-1.398, 4.109, 15.749], [0.534, 2.54, 15.811], [2.5, 5.366, 15.818], [-3.356, 9.734, 15.851], [0.431, 6.649, 15.841], [-5.557, 6.663, 15.927], [-3.539, 5.295, 15.936], [-1.401, 8.291, 15.93], [-3.328, 3.156, 16.991], [-5.356, 8.847, 17.063], [-1.443, 1.83, 17.134], [0.506, 4.634, 17.148], [-3.454, 7.477, 17.239], [-5.49, 4.668, 17.275], [-1.566, 6.148, 17.216], [-7.596, 6.133, 17.237], [-3.478, 9.613, 18.5], [-1.468, 3.956, 18.458], [0.536, 6.785, 18.45], [-5.475, 6.789, 18.497], [-3.524, 5.27, 18.512], [2.454, 5.26, 18.447], [-1.402, 8.288, 18.512], [0.614, 2.632, 18.465], [-1.372, 1.752, 19.617], [-3.376, 7.422, 19.687], [-1.468, 6.075, 19.757], [-7.487, 6.068, 19.761], [-3.472, 3.236, 19.782], [-5.479, 8.916, 19.792], [-5.574, 4.73, 19.968], [0.43, 4.736, 19.93], [-1.474, 8.202, 21.107], [0.528, 2.533, 21.078], [2.536, 5.368, 21.086], [-3.469, 5.365, 21.11], [-1.546, 3.844, 21.088], [-3.553, 9.516, 21.107], [0.604, 6.89, 21.091], [-5.413, 6.89, 21.091], [-7.384, 6.008, 22.258], [-1.374, 6.006, 22.246], [0.525, 4.664, 22.415], [-5.481, 4.67, 22.421], [-1.477, 1.823, 22.391], [-3.491, 7.484, 22.42], [-3.581, 3.319, 22.562], [-5.59, 8.989, 22.55], [0.53, 6.779, 23.719], [-5.476, 6.804, 23.712], [-3.482, 9.603, 23.705], [-1.477, 3.952, 23.711], [0.447, 2.437, 23.696], [-1.567, 8.088, 23.697], [2.603, 5.476, 23.718], [-3.399, 5.488, 23.739]]}}, {"contact_face": "(201)", "contact_strains_percent": [-1.6, -6.7], "area_angstrom2": 68.1, "formula": "Ga35Ni55Se42Zn41", "electron_barrier_eV": 0.74, "hole_barrier_eV": 1.55, "interface_energy_J_per_m2": 1.29, "rough_electron_barriers_at_the_semiconductors_upper_and_lower_faces_from_the_field_in_its_middle_eV": [0.79, 0.69], "k_mesh": [4, 4, 1], "largest_force_eV_per_angstrom": 0.035, "relaxation_settled": true, "thickest_mixed_layer_angstrom": 0.4, "contact_atoms": 90, "contact_atoms_over_3.6_angstrom_from_the_semiconductors": 61, "structure_from_the_learned_potential": {"lattice_angstrom": [[4.007, 5.667, 0.0], [-8.015, 5.667, 0.0], [0.454, -4.064, 42.883]], "species": ["Ni", "Ga", "Ni", "Ni", "Ni", "Ga", "Ga", "Ga", "Ni", "Ni", "Ga", "Ga", "Ni", "Ni", "Ni", "Ni", "Ga", "Ni", "Ga", "Ga", "Ga", "Ni", "Ni", "Ni", "Zn", "Zn", "Se", "Se", "Zn", "Se", "Se", "Se", "Zn", "Se", "Zn", "Zn", "Zn", "Zn", "Zn", "Se", "Se", "Se", "Se", "Se", "Se", "Zn", "Zn", "Zn", "Se", "Se", "Se", "Zn", "Zn", "Zn", "Se", "Se", "Se", "Zn", "Zn", "Zn", "Se", "Se", "Se", "Zn", "Zn", "Zn", "Se", "Se", "Se", "Zn", "Zn", "Zn", "Se", "Se", "Se", "Zn", "Zn", "Zn", "Se", "Se", "Se", "Zn", "Zn", "Zn", "Se", "Se", "Se", "Zn", "Zn", "Zn", "Zn", "Se", "Se", "Zn", "Zn", "Se", "Zn", "Se", "Zn", "Zn", "Se", "Se", "Se", "Se", "Zn", "Se", "Ni", "Zn", "Ni", "Ga", "Ga", "Ni", "Ga", "Ni", "Ni", "Ga", "Ga", "Ni", "Ni", "Ga", "Ni", "Ni", "Ga", "Ni", "Ni", "Ni", "Ga", "Ga", "Ga", "Ni", "Ni", "Ga", "Ni", "Ni", "Ni", "Ga", "Ga", "Ni", "Ni", "Ni", "Ni", "Ni", "Ni", "Ni", "Ni", "Ga", "Ga", "Ga", "Ga", "Ni", "Ni", "Ga", "Ga", "Ni", "Ni", "Ni", "Ni", "Ni", "Ni", "Ni", "Ni", "Ga", "Ga", "Ga", "Ga", "Ni", "Ni", "Ga", "Ga", "Ni", "Ni", "Ni", "Ni"], "cartesian_positions_angstrom": [[-4.246, 7.496, -16.534], [-2.153, 6.24, -16.527], [-2.219, 1.826, -16.511], [-0.265, 4.607, -16.518], [-2.3, 10.267, -16.514], [1.606, 3.041, -16.503], [-0.394, 8.718, -16.512], [-0.12, 0.595, -16.437], [-2.398, 4.035, -15.444], [-4.454, 9.703, -15.431], [-4.417, 5.442, -15.326], [1.604, 5.419, -15.248], [-2.363, 8.221, -15.092], [-0.339, 6.81, -15.029], [-0.271, 2.618, -15.028], [-6.291, 6.833, -14.918], [-2.37, 2.03, -14.021], [-4.365, 3.471, -13.939], [-0.615, 4.739, -13.942], [-2.535, 10.283, -13.929], [-4.347, 7.761, -13.912], [-2.619, 6.019, -13.893], [3.507, 6.088, -13.814], [1.922, 3.734, -13.549], [-1.722, 7.773, -12.591], [-6.81, 7.314, -12.562], [-3.411, 4.612, -12.155], [-4.288, 10.13, -12.096], [-1.752, 2.791, -11.745], [0.313, 4.116, -11.758], [-6.051, 6.998, -10.146], [-1.95, 7.198, -10.141], [-3.971, 5.744, -10.046], [2.015, 7.076, -9.834], [-0.013, 5.754, -9.908], [-4.034, 11.284, -9.893], [-6.041, 8.43, -8.079], [-1.961, 8.51, -8.032], [-2.015, 2.907, -7.921], [-4.0, 4.308, -8.055], [0.011, 4.247, -8.0], [-4.024, 9.83, -7.985], [-2.004, 7.084, -6.011], [-6.011, 7.084, -6.011], [-2.004, 1.417, -6.011], [-4.007, 5.667, -6.011], [-8.014, 5.667, -6.011], [0.0, 5.667, -6.011], [-4.007, 4.25, -4.007], [-4.007, 9.918, -4.007], [0.0, 4.25, -4.007], [-2.004, 8.501, -4.007], [-6.011, 8.501, -4.007], [-2.004, 2.834, -4.007], [-2.004, 7.084, -2.004], [-6.011, 7.084, -2.004], [-2.004, 1.417, -2.004], [-4.007, 5.667, -2.004], [-8.014, 5.667, -2.004], [0.0, 5.667, -2.004], [-4.007, 4.25, 0.0], [-4.007, 9.918, 0.0], [0.0, 4.25, 0.0], [-2.004, 8.501, 0.0], [-6.011, 8.501, 0.0], [-2.004, 2.834, 0.0], [-2.004, 7.084, 2.004], [-6.011, 7.084, 2.004], [-2.004, 1.417, 2.004], [-4.007, 5.667, 2.004], [-8.014, 5.667, 2.004], [0.0, 5.667, 2.004], [-4.007, 4.25, 4.007], [-4.007, 9.918, 4.007], [0.0, 4.25, 4.007], [-2.004, 8.501, 4.007], [-6.011, 8.501, 4.007], [-2.004, 2.834, 4.007], [-2.004, 7.084, 6.011], [-6.011, 7.084, 6.011], [-2.004, 1.417, 6.011], [-4.007, 5.667, 6.011], [-8.014, 5.667, 6.011], [0.0, 5.667, 6.011], [0.008, 4.239, 7.994], [-4.0, 4.27, 8.042], [-4.018, 9.923, 8.063], [-2.006, 2.85, 7.979], [-1.998, 8.525, 7.987], [-6.006, 8.484, 8.026], [0.019, 5.692, 9.951], [2.007, 7.096, 9.98], [-1.983, 7.108, 9.985], [-3.984, 5.673, 10.074], [-4.03, 11.312, 10.104], [-6.018, 7.03, 10.03], [-2.067, 3.0, 11.826], [0.094, 4.147, 11.875], [-1.97, 8.65, 11.88], [-5.947, 8.338, 12.065], [-4.017, 4.392, 12.17], [-4.048, 9.892, 12.189], [-1.94, 6.935, 13.683], [1.903, 7.231, 13.813], [0.101, 5.437, 13.867], [-5.734, 6.982, 14.187], [-3.823, 5.453, 14.422], [-4.189, 10.091, 14.706], [-0.098, 7.706, 15.097], [-2.538, 3.725, 15.412], [-5.193, 4.101, 15.912], [-6.891, 5.936, 15.94], [-3.037, 7.325, 15.944], [-5.286, 8.418, 15.956], [-1.156, 5.639, 15.956], [0.778, 4.14, 15.98], [-0.826, 1.561, 15.993], [2.755, 5.127, 17.02], [-3.225, 9.377, 17.067], [0.818, 6.577, 17.123], [-3.289, 5.196, 17.156], [-1.171, 3.577, 17.298], [-5.156, 6.508, 17.432], [-1.171, 7.851, 17.392], [0.885, 2.233, 17.527], [-5.344, 4.41, 18.53], [-7.435, 5.668, 18.552], [-5.141, 8.916, 18.566], [-1.388, 5.689, 18.538], [0.75, 4.493, 18.567], [-1.319, 1.569, 18.569], [-3.195, 3.2, 18.562], [-3.275, 7.376, 18.598], [0.547, 6.696, 19.697], [-5.477, 6.707, 19.788], [-1.362, 8.056, 19.886], [0.614, 2.402, 19.89], [2.645, 5.222, 19.903], [-3.402, 5.246, 19.806], [-3.295, 9.44, 20.048], [-1.309, 3.756, 19.985], [-5.471, 8.828, 21.182], [-3.462, 3.179, 21.159], [-7.471, 6.003, 21.187], [-1.476, 5.986, 21.147], [-5.34, 4.751, 21.17], [0.657, 4.758, 21.162], [-3.584, 7.241, 21.174], [-1.594, 1.579, 21.163], [-1.626, 8.239, 22.32], [0.378, 2.569, 22.327], [-3.554, 9.606, 22.475], [-1.549, 3.933, 22.454], [0.448, 6.77, 22.453], [-5.55, 6.76, 22.486], [2.532, 5.301, 22.603], [-3.475, 5.295, 22.602], [0.361, 4.694, 23.754], [-5.645, 4.686, 23.773], [-1.63, 1.878, 23.76], [-3.627, 7.548, 23.772], [-7.519, 6.294, 23.777], [-1.52, 6.295, 23.751], [-5.767, 8.778, 23.764], [-3.766, 3.113, 23.761], [-3.799, 9.765, 24.918], [-1.795, 4.11, 24.904], [2.28, 5.472, 25.024], [-3.732, 5.485, 25.033], [-1.72, 8.29, 25.11], [0.294, 2.636, 25.093], [0.351, 6.823, 25.164], [-5.638, 6.843, 25.208]]}, "structure_relaxed_in_r2scan": {"lattice_angstrom": [[4.007, 5.667, 0.0], [-8.015, 5.667, 0.0], [0.482, -4.077, 42.943]], "species": ["Ni", "Ga", "Ni", "Ni", "Ni", "Ga", "Ga", "Ga", "Ni", "Ni", "Ga", "Ga", "Ni", "Ni", "Ni", "Ni", "Ga", "Ni", "Ga", "Ga", "Ga", "Ni", "Ni", "Ni", "Zn", "Zn", "Se", "Se", "Zn", "Se", "Se", "Se", "Zn", "Se", "Zn", "Zn", "Zn", "Zn", "Zn", "Se", "Se", "Se", "Se", "Se", "Se", "Zn", "Zn", "Zn", "Se", "Se", "Se", "Zn", "Zn", "Zn", "Se", "Se", "Se", "Zn", "Zn", "Zn", "Se", "Se", "Se", "Zn", "Zn", "Zn", "Se", "Se", "Se", "Zn", "Zn", "Zn", "Se", "Se", "Se", "Zn", "Zn", "Zn", "Se", "Se", "Se", "Zn", "Zn", "Zn", "Se", "Se", "Se", "Zn", "Zn", "Zn", "Zn", "Se", "Se", "Zn", "Zn", "Se", "Zn", "Se", "Zn", "Zn", "Se", "Se", "Se", "Se", "Zn", "Se", "Ni", "Zn", "Ni", "Ga", "Ga", "Ni", "Ga", "Ni", "Ni", "Ga", "Ga", "Ni", "Ni", "Ga", "Ni", "Ni", "Ga", "Ni", "Ni", "Ni", "Ga", "Ga", "Ga", "Ni", "Ni", "Ga", "Ni", "Ni", "Ni", "Ga", "Ga", "Ni", "Ni", "Ni", "Ni", "Ni", "Ni", "Ni", "Ni", "Ga", "Ga", "Ga", "Ga", "Ni", "Ni", "Ga", "Ga", "Ni", "Ni", "Ni", "Ni", "Ni", "Ni", "Ni", "Ni", "Ga", "Ga", "Ga", "Ga", "Ni", "Ni", "Ga", "Ga", "Ni", "Ni", "Ni", "Ni"], "cartesian_positions_angstrom": [[-4.26, 7.509, -16.556], [-2.162, 6.261, -16.534], [-2.24, 1.831, -16.533], [-0.278, 4.62, -16.539], [-2.311, 10.274, -16.53], [1.589, 3.042, -16.511], [-0.412, 8.714, -16.516], [-0.134, 0.613, -16.419], [-2.393, 4.043, -15.46], [-4.459, 9.713, -15.449], [-4.422, 5.447, -15.337], [1.59, 5.412, -15.217], [-2.386, 8.239, -15.111], [-0.339, 6.805, -15.032], [-0.274, 2.646, -15.021], [-6.287, 6.839, -14.933], [-2.379, 2.047, -14.017], [-4.366, 3.484, -13.956], [-0.626, 4.756, -13.911], [-2.541, 10.296, -13.928], [-4.344, 7.755, -13.902], [-2.64, 6.004, -13.892], [3.491, 6.087, -13.791], [1.972, 3.747, -13.51], [-1.686, 7.739, -12.626], [-6.821, 7.324, -12.587], [-3.405, 4.576, -12.14], [-4.251, 10.1, -12.074], [-1.72, 2.75, -11.744], [0.312, 4.113, -11.741], [-6.047, 6.983, -10.136], [-1.952, 7.213, -10.14], [-3.96, 5.739, -10.052], [2.02, 7.057, -9.814], [-0.028, 5.755, -9.919], [-4.027, 11.27, -9.883], [-6.047, 8.418, -8.098], [-1.955, 8.506, -8.042], [-2.012, 2.909, -7.929], [-3.996, 4.308, -8.041], [0.014, 4.248, -7.989], [-4.026, 9.82, -7.963], [-2.004, 7.084, -6.011], [-6.011, 7.084, -6.011], [-2.004, 1.417, -6.011], [-4.007, 5.667, -6.011], [-8.014, 5.667, -6.011], [0.0, 5.667, -6.011], [-4.007, 4.25, -4.007], [-4.007, 9.918, -4.007], [0.0, 4.25, -4.007], [-2.004, 8.501, -4.007], [-6.011, 8.501, -4.007], [-2.004, 2.834, -4.007], [-2.004, 7.084, -2.004], [-6.011, 7.084, -2.004], [-2.004, 1.417, -2.004], [-4.007, 5.667, -2.004], [-8.014, 5.667, -2.004], [0.0, 5.667, -2.004], [-4.007, 4.25, 0.0], [-4.007, 9.918, 0.0], [0.0, 4.25, 0.0], [-2.004, 8.501, 0.0], [-6.011, 8.501, 0.0], [-2.004, 2.834, 0.0], [-2.004, 7.084, 2.004], [-6.011, 7.084, 2.004], [-2.004, 1.417, 2.004], [-4.007, 5.667, 2.004], [-8.014, 5.667, 2.004], [0.0, 5.667, 2.004], [-4.007, 4.25, 4.007], [-4.007, 9.918, 4.007], [0.0, 4.25, 4.007], [-2.004, 8.501, 4.007], [-6.011, 8.501, 4.007], [-2.004, 2.834, 4.007], [-2.004, 7.084, 6.011], [-6.011, 7.084, 6.011], [-2.004, 1.417, 6.011], [-4.007, 5.667, 6.011], [-8.014, 5.667, 6.011], [0.0, 5.667, 6.011], [0.005, 4.244, 7.986], [-4.001, 4.272, 8.028], [-4.019, 9.927, 8.054], [-2.008, 2.853, 7.977], [-2.002, 8.527, 7.988], [-6.008, 8.489, 8.027], [0.012, 5.697, 9.956], [2.006, 7.091, 9.953], [-1.987, 7.112, 9.973], [-3.988, 5.686, 10.062], [-4.033, 11.309, 10.115], [-6.024, 7.034, 10.007], [-2.088, 3.0, 11.8], [0.077, 4.14, 11.854], [-1.985, 8.668, 11.873], [-5.951, 8.333, 12.064], [-4.027, 4.398, 12.126], [-4.062, 9.903, 12.181], [-1.956, 6.919, 13.654], [1.873, 7.247, 13.783], [0.083, 5.43, 13.845], [-5.773, 6.977, 14.15], [-3.856, 5.427, 14.369], [-4.19, 10.096, 14.722], [-0.145, 7.704, 15.072], [-2.557, 3.732, 15.378], [-5.188, 4.123, 15.909], [-6.896, 5.949, 15.953], [-3.062, 7.304, 15.9], [-5.291, 8.406, 15.942], [-1.162, 5.621, 15.906], [0.799, 4.132, 15.984], [-0.836, 1.577, 15.97], [2.744, 5.15, 17.0], [-3.205, 9.354, 17.055], [0.808, 6.579, 17.088], [-3.276, 5.204, 17.161], [-1.17, 3.603, 17.278], [-5.153, 6.516, 17.421], [-1.192, 7.836, 17.383], [0.87, 2.242, 17.544], [-5.344, 4.407, 18.535], [-7.44, 5.649, 18.53], [-5.134, 8.938, 18.548], [-1.384, 5.69, 18.536], [0.758, 4.506, 18.583], [-1.32, 1.578, 18.562], [-3.197, 3.203, 18.536], [-3.277, 7.388, 18.617], [0.546, 6.709, 19.687], [-5.479, 6.708, 19.773], [-1.364, 8.062, 19.886], [0.615, 2.398, 19.903], [2.663, 5.235, 19.919], [-3.396, 5.248, 19.811], [-3.297, 9.45, 20.076], [-1.313, 3.757, 19.98], [-5.467, 8.83, 21.19], [-3.459, 3.186, 21.165], [-7.46, 6.007, 21.214], [-1.473, 5.983, 21.148], [-5.335, 4.764, 21.184], [0.668, 4.763, 21.167], [-3.592, 7.235, 21.189], [-1.593, 1.578, 21.171], [-1.622, 8.236, 22.319], [0.386, 2.566, 22.348], [-3.551, 9.602, 22.504], [-1.544, 3.933, 22.463], [0.453, 6.77, 22.459], [-5.542, 6.762, 22.514], [2.534, 5.306, 22.632], [-3.469, 5.294, 22.638], [0.363, 4.689, 23.782], [-5.64, 4.68, 23.807], [-1.625, 1.88, 23.785], [-3.619, 7.547, 23.811], [-7.501, 6.293, 23.814], [-1.503, 6.303, 23.774], [-5.761, 8.769, 23.793], [-3.766, 3.1, 23.789], [-3.788, 9.752, 24.966], [-1.781, 4.108, 24.928], [2.289, 5.47, 25.058], [-3.72, 5.482, 25.068], [-1.713, 8.284, 25.149], [0.298, 2.632, 25.12], [0.361, 6.817, 25.213], [-5.619, 6.838, 25.286]]}}, {"contact_face": "(110)", "contact_strains_percent": [-1.9, -6.2], "area_angstrom2": 68.1, "formula": "Ga40Ni64Se39Zn36", "electron_barrier_eV": 0.9, "hole_barrier_eV": 1.39, "interface_energy_J_per_m2": 1.31, "rough_electron_barriers_at_the_semiconductors_upper_and_lower_faces_from_the_field_in_its_middle_eV": [1.15, 0.64], "k_mesh": [4, 4, 1], "largest_force_eV_per_angstrom": 0.049, "relaxation_settled": true, "thickest_mixed_layer_angstrom": 0.8, "contact_atoms": 104, "contact_atoms_over_3.6_angstrom_from_the_semiconductors": 73, "structure_from_the_learned_potential": {"lattice_angstrom": [[4.007, 5.667, 0.0], [-8.015, 5.667, 0.0], [2.473, -3.421, 42.95]], "species": ["Ni", "Ni", "Ni", "Ni", "Ni", "Ni", "Ni", "Ni", "Ga", "Ga", "Ga", "Ga", "Ni", "Ni", "Ni", "Ni", "Ni", "Ga", "Ga", "Ni", "Ni", "Ga", "Ni", "Se", "Ga", "Zn", "Se", "Se", "Se", "Zn", "Se", "Se", "Zn", "Zn", "Zn", "Zn", "Zn", "Se", "Se", "Se", "Se", "Se", "Se", "Zn", "Zn", "Zn", "Se", "Se", "Se", "Zn", "Zn", "Zn", "Se", "Se", "Se", "Zn", "Zn", "Zn", "Se", "Se", "Se", "Zn", "Zn", "Zn", "Se", "Se", "Se", "Zn", "Zn", "Zn", "Se", "Se", "Se", "Zn", "Zn", "Zn", "Se", "Se", "Se", "Zn", "Zn", "Zn", "Se", "Se", "Se", "Zn", "Zn", "Zn", "Zn", "Zn", "Zn", "Se", "Se", "Se", "Se", "Se", "Se", "Zn", "Zn", "Ni", "Ga", "Ga", "Ga", "Ga", "Ni", "Ni", "Ni", "Ni", "Ni", "Ni", "Ga", "Ni", "Ga", "Ga", "Ga", "Ni", "Ni", "Ni", "Ni", "Ni", "Ni", "Ni", "Ni", "Ga", "Ga", "Ga", "Ga", "Ni", "Ni", "Ni", "Ni", "Ga", "Ga", "Ga", "Ga", "Ni", "Ni", "Ni", "Ni", "Ni", "Ni", "Ni", "Ni", "Ga", "Ga", "Ga", "Ga", "Ni", "Ni", "Ni", "Ni", "Ni", "Ni", "Ni", "Ni", "Ga", "Ga", "Ga", "Ga", "Ni", "Ni", "Ni", "Ni", "Ga", "Ga", "Ga", "Ga", "Ni", "Ni", "Ni", "Ni", "Ni", "Ni", "Ni", "Ni", "Ga", "Ga", "Ga", "Ga"], "cartesian_positions_angstrom": [[-4.012, 4.733, -16.303], [-0.017, 1.884, -16.304], [1.978, 4.724, -16.287], [-4.027, 8.951, -16.261], [-2.014, 3.3, -16.25], [-6.015, 6.135, -16.253], [-2.047, 7.555, -16.218], [-0.055, 6.192, -16.165], [-0.014, 4.026, -15.212], [-1.989, 9.688, -15.162], [1.943, 6.885, -15.112], [-4.09, 6.845, -14.989], [-4.067, 11.101, -14.986], [-2.123, 5.424, -14.831], [-6.0, 8.224, -14.835], [0.087, 8.388, -14.607], [-3.798, 8.966, -13.698], [0.124, 1.733, -13.688], [2.167, 4.605, -13.658], [-6.066, 5.891, -13.644], [0.078, 5.928, -13.624], [-1.84, 7.446, -13.576], [-1.546, 3.421, -13.475], [-3.631, 4.605, -13.236], [1.386, 7.381, -12.39], [-5.476, 7.88, -12.342], [-2.875, 10.153, -11.956], [0.042, 4.306, -11.941], [-1.988, 7.159, -10.164], [-3.919, 11.341, -10.101], [-5.943, 7.218, -10.007], [1.959, 6.948, -10.004], [-0.162, 5.631, -9.869], [-3.936, 5.963, -9.611], [-2.034, 8.432, -8.08], [-2.01, 2.807, -8.018], [-5.956, 8.574, -7.962], [-3.963, 9.969, -8.048], [-4.019, 4.2, -8.019], [-0.018, 4.193, -7.955], [-2.004, 7.084, -6.011], [-6.011, 7.084, -6.011], [-2.004, 1.417, -6.011], [-4.007, 5.667, -6.011], [-8.014, 5.667, -6.011], [0.0, 5.667, -6.011], [-4.007, 4.25, -4.007], [-4.007, 9.918, -4.007], [0.0, 4.25, -4.007], [-2.004, 8.501, -4.007], [-6.011, 8.501, -4.007], [-2.004, 2.834, -4.007], [-2.004, 7.084, -2.004], [-6.011, 7.084, -2.004], [-2.004, 1.417, -2.004], [-4.007, 5.667, -2.004], [-8.014, 5.667, -2.004], [0.0, 5.667, -2.004], [-4.007, 4.25, 0.0], [-4.007, 9.918, 0.0], [0.0, 4.25, 0.0], [-2.004, 8.501, 0.0], [-6.011, 8.501, 0.0], [-2.004, 2.834, 0.0], [-2.004, 7.084, 2.004], [-6.011, 7.084, 2.004], [-2.004, 1.417, 2.004], [-4.007, 5.667, 2.004], [-8.014, 5.667, 2.004], [0.0, 5.667, 2.004], [-4.007, 4.25, 4.007], [-4.007, 9.918, 4.007], [0.0, 4.25, 4.007], [-2.004, 8.501, 4.007], [-6.011, 8.501, 4.007], [-2.004, 2.834, 4.007], [-2.004, 7.084, 6.011], [-6.011, 7.084, 6.011], [-2.004, 1.417, 6.011], [-4.007, 5.667, 6.011], [-8.014, 5.667, 6.011], [0.0, 5.667, 6.011], [-0.005, 4.219, 7.974], [-4.022, 9.865, 7.983], [-3.979, 4.269, 8.022], [-1.96, 8.53, 8.01], [-6.036, 8.469, 8.044], [-2.016, 2.784, 8.062], [3.872, 5.793, 9.782], [0.189, 5.705, 9.873], [-3.974, 5.707, 9.982], [-1.897, 7.069, 10.0], [-6.026, 6.996, 10.053], [1.994, 7.236, 10.148], [0.363, 3.978, 11.744], [-4.156, 10.147, 11.948], [-3.42, 4.701, 12.156], [-1.589, 7.71, 12.316], [-6.822, 7.343, 12.432], [2.143, 3.774, 13.371], [-2.352, 1.857, 13.567], [-6.306, 4.704, 13.614], [-0.546, 4.864, 13.708], [-4.389, 7.606, 13.726], [3.584, 6.019, 13.757], [-4.294, 3.357, 13.786], [-2.552, 6.096, 13.825], [-6.254, 6.748, 14.83], [-0.219, 6.807, 14.923], [-2.225, 3.852, 15.037], [-0.201, 2.461, 15.039], [-4.178, 9.597, 15.083], [-2.187, 8.155, 15.139], [1.766, 5.337, 15.187], [-4.256, 5.308, 15.291], [1.762, 3.188, 16.239], [-0.228, 4.603, 16.287], [-0.236, 0.409, 16.329], [-2.23, 6.045, 16.35], [-4.224, 7.456, 16.348], [-4.245, 3.192, 16.371], [-6.255, 4.621, 16.376], [-2.236, 1.79, 16.378], [-4.282, 9.598, 17.515], [-0.251, 6.739, 17.485], [-6.254, 6.775, 17.449], [-2.253, 3.937, 17.52], [-2.221, 8.147, 17.72], [1.782, 5.301, 17.697], [-4.22, 5.316, 17.758], [-0.206, 2.501, 17.673], [-4.072, 7.338, 18.936], [-0.06, 4.497, 18.925], [-6.077, 4.5, 18.93], [-2.054, 1.66, 18.914], [-2.06, 5.923, 18.938], [1.933, 3.075, 18.914], [-4.069, 3.07, 18.938], [-0.053, 0.263, 18.911], [-3.916, 9.353, 20.138], [0.103, 6.513, 20.142], [-5.916, 6.515, 20.142], [-1.908, 3.678, 20.139], [-1.87, 7.905, 20.365], [2.139, 5.07, 20.353], [-3.875, 5.069, 20.364], [0.134, 2.238, 20.36], [-3.897, 7.214, 21.515], [0.111, 4.377, 21.515], [-5.903, 4.378, 21.516], [-1.891, 1.544, 21.512], [-1.892, 5.792, 21.517], [-5.902, 8.63, 21.518], [-3.896, 2.959, 21.518], [-7.906, 5.796, 21.514], [-3.926, 9.358, 22.67], [0.088, 6.518, 22.672], [-5.93, 6.523, 22.673], [-1.917, 3.683, 22.669], [-1.876, 7.908, 22.889], [2.124, 5.08, 22.892], [-3.887, 5.074, 22.887], [0.124, 2.24, 22.895], [-3.725, 7.092, 24.088], [0.28, 4.251, 24.107], [-5.74, 4.258, 24.097], [-1.72, 1.425, 24.11], [-1.726, 5.663, 24.102], [-5.733, 8.524, 24.12], [-3.726, 2.845, 24.107], [-7.747, 5.674, 24.117], [-3.59, 9.104, 25.316], [0.435, 6.263, 25.302], [-5.578, 6.29, 25.283], [-1.565, 3.44, 25.334], [-1.526, 7.649, 25.506], [2.464, 4.83, 25.597], [-3.536, 4.829, 25.541], [0.491, 2.005, 25.559]]}, "structure_relaxed_in_r2scan": {"lattice_angstrom": [[4.007, 5.667, 0.0], [-8.015, 5.667, 0.0], [2.442, -3.383, 42.999]], "species": ["Ni", "Ni", "Ni", "Ni", "Ni", "Ni", "Ni", "Ni", "Ga", "Ga", "Ga", "Ga", "Ni", "Ni", "Ni", "Ni", "Ni", "Ga", "Ga", "Ni", "Ni", "Ga", "Ni", "Se", "Ga", "Zn", "Se", "Se", "Se", "Zn", "Se", "Se", "Zn", "Zn", "Zn", "Zn", "Zn", "Se", "Se", "Se", "Se", "Se", "Se", "Zn", "Zn", "Zn", "Se", "Se", "Se", "Zn", "Zn", "Zn", "Se", "Se", "Se", "Zn", "Zn", "Zn", "Se", "Se", "Se", "Zn", "Zn", "Zn", "Se", "Se", "Se", "Zn", "Zn", "Zn", "Se", "Se", "Se", "Zn", "Zn", "Zn", "Se", "Se", "Se", "Zn", "Zn", "Zn", "Se", "Se", "Se", "Zn", "Zn", "Zn", "Zn", "Zn", "Zn", "Se", "Se", "Se", "Se", "Se", "Se", "Zn", "Zn", "Ni", "Ga", "Ga", "Ga", "Ga", "Ni", "Ni", "Ni", "Ni", "Ni", "Ni", "Ga", "Ni", "Ga", "Ga", "Ga", "Ni", "Ni", "Ni", "Ni", "Ni", "Ni", "Ni", "Ni", "Ga", "Ga", "Ga", "Ga", "Ni", "Ni", "Ni", "Ni", "Ga", "Ga", "Ga", "Ga", "Ni", "Ni", "Ni", "Ni", "Ni", "Ni", "Ni", "Ni", "Ga", "Ga", "Ga", "Ga", "Ni", "Ni", "Ni", "Ni", "Ni", "Ni", "Ni", "Ni", "Ga", "Ga", "Ga", "Ga", "Ni", "Ni", "Ni", "Ni", "Ga", "Ga", "Ga", "Ga", "Ni", "Ni", "Ni", "Ni", "Ni", "Ni", "Ni", "Ni", "Ga", "Ga", "Ga", "Ga"], "cartesian_positions_angstrom": [[-4.006, 4.703, -16.316], [-0.003, 1.862, -16.327], [1.987, 4.704, -16.294], [-4.0, 8.929, -16.289], [-1.998, 3.273, -16.263], [-5.99, 6.098, -16.284], [-2.033, 7.545, -16.232], [-0.04, 6.164, -16.165], [-0.01, 4.006, -15.214], [-1.992, 9.68, -15.145], [1.96, 6.877, -15.1], [-4.087, 6.827, -14.994], [-4.059, 11.08, -15.014], [-2.129, 5.406, -14.848], [-6.0, 8.216, -14.866], [0.096, 8.406, -14.614], [-3.816, 8.956, -13.689], [0.136, 1.718, -13.701], [2.172, 4.591, -13.674], [-6.072, 5.905, -13.641], [0.088, 5.927, -13.624], [-1.839, 7.431, -13.578], [-1.533, 3.412, -13.476], [-3.64, 4.604, -13.219], [1.284, 7.46, -12.381], [-5.499, 7.886, -12.339], [-2.91, 10.175, -11.966], [0.027, 4.31, -11.939], [-1.988, 7.161, -10.149], [-3.928, 11.346, -10.101], [-5.956, 7.23, -9.993], [1.952, 6.951, -10.002], [-0.167, 5.628, -9.867], [-3.95, 5.976, -9.607], [-2.037, 8.439, -8.081], [-2.012, 2.799, -8.031], [-5.957, 8.58, -7.962], [-3.963, 9.975, -8.037], [-4.02, 4.201, -8.013], [-0.021, 4.192, -7.942], [-2.004, 7.084, -6.011], [-6.011, 7.084, -6.011], [-2.004, 1.417, -6.011], [-4.007, 5.667, -6.011], [-8.014, 5.667, -6.011], [0.0, 5.667, -6.011], [-4.007, 4.25, -4.007], [-4.007, 9.918, -4.007], [0.0, 4.25, -4.007], [-2.004, 8.501, -4.007], [-6.011, 8.501, -4.007], [-2.004, 2.834, -4.007], [-2.004, 7.084, -2.004], [-6.011, 7.084, -2.004], [-2.004, 1.417, -2.004], [-4.007, 5.667, -2.004], [-8.014, 5.667, -2.004], [0.0, 5.667, -2.004], [-4.007, 4.25, 0.0], [-4.007, 9.918, 0.0], [0.0, 4.25, 0.0], [-2.004, 8.501, 0.0], [-6.011, 8.501, 0.0], [-2.004, 2.834, 0.0], [-2.004, 7.084, 2.004], [-6.011, 7.084, 2.004], [-2.004, 1.417, 2.004], [-4.007, 5.667, 2.004], [-8.014, 5.667, 2.004], [0.0, 5.667, 2.004], [-4.007, 4.25, 4.007], [-4.007, 9.918, 4.007], [0.0, 4.25, 4.007], [-2.004, 8.501, 4.007], [-6.011, 8.501, 4.007], [-2.004, 2.834, 4.007], [-2.004, 7.084, 6.011], [-6.011, 7.084, 6.011], [-2.004, 1.417, 6.011], [-4.007, 5.667, 6.011], [-8.014, 5.667, 6.011], [0.0, 5.667, 6.011], [-0.005, 4.209, 7.964], [-4.03, 9.859, 7.967], [-3.976, 4.265, 8.008], [-1.963, 8.54, 8.004], [-6.042, 8.464, 8.047], [-2.017, 2.783, 8.063], [3.858, 5.778, 9.788], [0.176, 5.691, 9.88], [-3.974, 5.706, 9.98], [-1.901, 7.07, 9.961], [-6.037, 6.978, 10.024], [1.988, 7.223, 10.131], [0.335, 3.966, 11.739], [-4.098, 10.062, 11.907], [-3.389, 4.711, 12.15], [-1.64, 7.725, 12.28], [-6.82, 7.343, 12.412], [2.174, 3.788, 13.325], [-2.344, 1.852, 13.51], [-6.313, 4.711, 13.615], [-0.553, 4.868, 13.702], [-4.391, 7.617, 13.697], [3.593, 5.987, 13.721], [-4.291, 3.341, 13.744], [-2.542, 6.11, 13.825], [-6.258, 6.754, 14.819], [-0.197, 6.81, 14.927], [-2.226, 3.833, 15.034], [-0.216, 2.437, 15.044], [-4.177, 9.592, 15.085], [-2.177, 8.157, 15.134], [1.781, 5.337, 15.156], [-4.24, 5.291, 15.26], [1.75, 3.198, 16.246], [-0.216, 4.597, 16.27], [-0.245, 0.405, 16.334], [-2.242, 6.048, 16.362], [-4.229, 7.442, 16.318], [-4.245, 3.206, 16.382], [-6.244, 4.631, 16.358], [-2.239, 1.786, 16.396], [-4.291, 9.596, 17.493], [-0.267, 6.741, 17.465], [-6.268, 6.789, 17.424], [-2.259, 3.949, 17.508], [-2.23, 8.163, 17.708], [1.776, 5.31, 17.686], [-4.236, 5.325, 17.756], [-0.222, 2.508, 17.686], [-4.079, 7.346, 18.921], [-0.062, 4.508, 18.923], [-6.087, 4.508, 18.926], [-2.066, 1.659, 18.927], [-2.065, 5.935, 18.94], [1.924, 3.08, 18.917], [-4.076, 3.065, 18.937], [-0.059, 0.267, 18.906], [-3.919, 9.354, 20.143], [0.092, 6.511, 20.164], [-5.915, 6.516, 20.146], [-1.908, 3.682, 20.144], [-1.876, 7.91, 20.377], [2.138, 5.069, 20.367], [-3.876, 5.069, 20.368], [0.133, 2.237, 20.369], [-3.906, 7.219, 21.523], [0.104, 4.382, 21.524], [-5.908, 4.385, 21.529], [-1.899, 1.549, 21.524], [-1.905, 5.802, 21.529], [-5.909, 8.634, 21.53], [-3.901, 2.963, 21.524], [-7.908, 5.801, 21.522], [-3.94, 9.367, 22.681], [0.074, 6.528, 22.69], [-5.941, 6.535, 22.685], [-1.927, 3.693, 22.679], [-1.886, 7.925, 22.903], [2.115, 5.089, 22.904], [-3.904, 5.078, 22.894], [0.112, 2.249, 22.912], [-3.729, 7.09, 24.107], [0.279, 4.258, 24.13], [-5.75, 4.272, 24.136], [-1.731, 1.429, 24.132], [-1.737, 5.662, 24.121], [-5.741, 8.531, 24.15], [-3.733, 2.859, 24.125], [-7.756, 5.68, 24.142], [-3.607, 9.099, 25.344], [0.428, 6.265, 25.333], [-5.585, 6.309, 25.318], [-1.564, 3.441, 25.357], [-1.533, 7.655, 25.543], [2.46, 4.836, 25.645], [-3.536, 4.835, 25.594], [0.478, 2.012, 25.612]]}}], "notes_on_the_results": {"notes": ["in cells 1 and 3 the two interfaces together are rich in the semiconductor's anions, as the search could choose among a face's endings and add atoms; a real contact with fewer to draw on could have another barrier", "the search could add or remove atoms at the chemical potentials given, as if from a reservoir, and the interface energy includes what that gained; had the two crystals been their only source, with pure elements left over, the same cells would give 1.73 J/m², or less if those elements reacted in turn", "the calculated gap is 0.2 to 0.4 eV narrower than the measured one"]}, "run_times": ["structure search with the learned potential PET-MAD, 3 runs (173 to 179 atoms): 909 to 1,080 s each on 16 vCPUs (AMD EPYC).", "r²SCAN relaxation in our DFT code, 3 runs (173 to 179 atoms): 272 to 366 s each on 16 vCPUs (AMD EPYC).", "r²SCAN single point in our DFT code (173 atoms): 628 s on 60 vCPUs (AMD EPYC).", "r²SCAN single point in our DFT code, 2 runs (173 to 179 atoms): 252 to 616 s each on 60 vCPUs (AMD EPYC)."]}